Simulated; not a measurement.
{"formula": "Sr2Ca(PO4)2", "space_group": "R-3m", "property": "large polarons", "method": {"name": "r²SCAN, by Fröhlich's model and Feynman's solution of it, from the band masses, the Born charges and the vibrations at Γ", "program": "dft", "known_error": "In our tests on six simple semiconductors and halides, the electrons' coupling lay within 20% of the value that follows from measurements in five (listed by Devreese, arXiv:cond-mat/0004497) and was half of it in CuCl (whose measured phonon we took from memory), and holes, edges of d or f bands and compounds of Pb, Bi or Po weren't tested."}, "notes": ["Masses are in electron masses, at the polar phonons' energy from each band edge, and α is the Fröhlich coupling. The model leaves out short-range forces, which can trap a carrier whatever its α.", "Here k is in the reciprocal vectors of the cell that is given.", "The remaining notes are on the crystal's structure and ground state.", "The gap in r²SCAN is typically 20 to 30% too narrow, by our tests."], "caution": "Some of these results are doubtful; see the notes after them.", "structure": {"cell": {"a": 5.348, "c": 19.52}, "sites": [["Sr", "6c", 0, 0, 0.2049], ["Ca", "3a", 0, 0, 0], ["P", "6c", 0, 0, 0.4037], ["O", "6c", 0, 0, 0.3258], ["O", "18h", 0.1576, 0.8424, 0.5696]], "relaxed_in": "r²SCAN", "starting_structure": "a calculated one, made by putting other elements into a structure from the Materials Project or the Crystallography Open Database and relaxing it with the learned potential PET-OMat"}, "values": {"electron_frohlich_coupling": null, "electron_polaron_binding_meV": null, "electron_polaron_mass_m_e": null, "hole_frohlich_coupling": null, "hole_polaron_binding_meV": null, "hole_polaron_mass_m_e": null, "mean_longitudinal_polar_phonon_meV": null}, "ground_state": {"method": "r²SCAN", "program": "dft", "energy_above_hull_meV_per_atom": 14, "magnetic_order": "none"}, "notes_on_the_results": {"notes": ["A vibration at Γ is too near zero to tell whether the crystal would distort. It lies at 15i cm⁻¹, and its kinetic energy is 52% Ca and 47% O.", "ε∞ is 2.98. What follows is for the undistorted crystal, and leaves out any vibration that stays imaginary with the long wave's own field. By the others, 1/ε∞ − 1/ε₀, as a mean over directions, is 0.344, which is over 1/ε∞, as it can be only in an unstable crystal. The longitudinal polar modes that screen most lie between 7 and 138 meV. One mean stands for them only roughly. Of all this, only ε∞ counts as a value.", "Electrons, at Γ: the conductivity mass is 0.53, and α uses ⟨√m⟩² = 0.53. Summed over the polar modes, α is 6.25, and with a mean phonon of 29 meV the length √(ħ/2mω) is 15.7 Å. The polaron is bound by 206 meV, and its mass is 4.1. The polaron's binding and mass are unsure, since so strongly coupled a carrier may well trap itself and hop, which a large polaron's model doesn't describe. None of these numbers for the electrons counts as a value, since the crystal may distort.", "Holes, at the zone-boundary point k = (0, 0, 1.5): the conductivity mass is 2.9, and α uses ⟨√m⟩² = 3.0, over 2 bands. Summed over the polar modes, α is 14.09, and with a mean phonon of 31 meV the length √(ħ/2mω) is 6.5 Å. The polaron is bound by 739 meV, and its mass is 5900. With the band's anisotropy, the coupling is taken to add to the polaron's mass as α = 18.62 would in a round band. The bands' mixing, which is left out, would make the polaron heavier. By direction and band, the masses run from about 1.2 to 9.7 or more, so one mass stands for them only roughly. The polaron's binding and mass are unsure, since so strongly coupled a carrier may well trap itself and hop, which a large polaron's model doesn't describe. None of these numbers for the holes counts as a value, since the crystal may distort."]}, "run_times": {"this_property": ["r²SCAN DFPT Γ-point phonons, permittivity and Born charges with their ground state (13 atoms, 108 k-points, further k-points of its own for the field's response): 86 s on 4 vCPUs (Intel Xeon Platinum 8488C).", "r²SCAN single point with band energies, 2 runs (13 atoms, 108 k-points, bands at 56 k-points): 15 s each on 4 vCPUs (Intel Xeon).", "Together these used 7.7 vCPU-minutes."]}}